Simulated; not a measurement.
{"subject": "CdTe with Li on 6.25% of the Cd sites (9.0×10²⁰ cm⁻³)", "series": ["Dopants on 6.25% of the Cd sites of CdTe (9.0×10²⁰ cm⁻³)", "Li on Cd in CdTe"], "host": {"name": "CdTe", "space_group": "F-43m", "conventional_vectors_ang": {"a": [6.517, 0.0, 0.0], "b": [0.0, 6.517, 0.0], "c": [0.0, 0.0, 6.517]}, "about": "Its lattice was relaxed beforehand in our DFT code, with r²SCAN+rVV10.", "conduction_edge_at": "Γ", "valence_edge_at": "Γ"}, "cell": {"about": "One neutral dopant in a periodic cell with the undoped lattice, so the dopants form an ordered array, all of them substitutional, with no pairs, clusters or compensating defects. It doesn't show whether so much can be dissolved, or how much of it would be active in a real sample. In particular, one neutral dopant can't form a negative DX centre by taking another's electron.", "formula": "Cd15Te16Li", "nearest_dopants_apart_ang": 11.3, "vectors_ang": [[-6.517, 6.517, 6.517], [6.517, -6.517, 6.517], [6.517, 6.517, -6.517]]}, "structure": {"method": "r²SCAN in VASP 6.6.1 (our patched build), on a k-mesh of 3×3×3, through Γ, with our own optimiser. PBEsol first relaxed 6 starts with no symmetry in a cell of 64 atoms: the dopant on its site, with its neighbours moved out or in, with a bond broken in either of two ways, and shaken. r²SCAN then relaxed the lowest few there, each with the symmetry that it nearly had, and the best once more with no symmetry and a bond stretched. The lowest, and up to three others that might be lower at this concentration, were then relaxed in this cell. A form with less symmetry is taken only if it's lower by about 0.03 eV. In r²SCAN, a dopant whose valence differs from the replaced atom's began with a moment, and unless one is given lost it, or was lower without it. A hybrid's own relaxation, which wasn't run, might trap a carrier that this leaves free.", "site": "Cd site, beside 4 Te", "point_group": "-43m", "keeps_the_site's_symmetry": true, "dopant's_move_ang": 0.0, "bonds_ang": ["Te 2.734", "Te 2.734", "Te 2.734", "Te 2.734"], "the_replaced_atom's_bonds_ang": ["Te 2.822", "Te 2.822", "Te 2.822", "Te 2.822"], "atoms_near_the_dopant_ang": ["Li 0.000 0.000 0.000", "Te 1.578 -1.578 -1.578", "Te -1.578 1.578 -1.578", "Te -1.578 -1.578 1.578", "Te 1.578 1.578 1.578"]}, "lattice_strain": {"method": "r²SCAN in VASP 6.6.1 (our patched build): the doped cell's stress, less the undoped cell's and corrected for the plane waves' cutoff and the forces left on its atoms, over the host's stiffness. This is the strain that would free the cell, to first order, averaged over the dopant's orientations. It includes the free carriers' own effect. The bands below are at the undoped lattice, and the gap's further change is the undoped host's under this strain, in r²SCAN.", "known_error": "Against measured lattices, for 17 dopants in Si, Ge, diamond, GaAs, GaSb and two oxides, the median error in the strain over the dopants' density was 0.25 Å³, or 9%, with every sign right, which passed our check. In those oxides, Nb's in SrTiO₃ was 1% too large, and Sn's in In₂O₃ 37% too small. It has no layered host.", "mean_linear_strain_percent": -0.363, "linear_strain_over_the_dopants'_density_ang3": -4.02, "gap's_further_change_eV": 0.035}, "bands": {"method": "Each method is a self-consistent run in VASP 6.6.1 (our patched build) on the structure above, with a Gaussian smearing of 0.08 eV and no spin–orbit coupling. Our own script unfolds its orbitals by projecting them on the host's Bloch states. A doped cell's band edge is where most of the weight of the host's edge state has gone, so the dopant's own states may lie in the gap beyond it. Where the dopant splits degenerate states, an edge or valley is the mean of those that fold onto one k-point of the cell. Changes are from the same cell with no dopant, and an edge's own shift is against the mean potential at the cores of the host's atoms beyond the dopant's neighbours. A share on an atom is that of the weight within all the atoms' spheres. Carriers count as free where over half of their orbital (or 35%, if that gives a whole number of them) lies on the host's few states nearest the edge, or nearly all on its nearest dozen, and the edge itself holds some. Two filled orbitals that share one such state evenly count as one. The plane waves reach 330 eV, with the PAW files Cd_GW, Li_GW and Te_GW. The undoped host's Fermi surface for that many carriers comes from fine k-meshes of its primitive cell, in the same method, at 0 K, and gives the rigid bands' values. The unfolded band's shift and slope at 4 pairs of k-points then give the values with the dopant, and those with the same carriers in a uniform background in its place. Those points lie away from the array's Bragg planes, on HSE06's surface for the nearest of 0.5, 1, 2 or 3 carriers in the cell. An ordered array also slows an orbital just by mixing in the host's states that it folds nearby, as a random alloy wouldn't. So the slope is divided by that which the same mixture of up to 14 of the nearest would have in the rigid bands. The Fermi level and the edges keep the array's repulsion between those states, except among nearly level ones, whose mean is taken. The optical mass is ne²/ε₀ωp², with ωp unscreened, so a measured plasma edge lies lower by about √ε∞. It has no enhancement by phonons. None of these functionals has the carriers' dynamical screening, which narrows a real doped crystal's gap, and only the hybrid has part of their exchange. The absorption edge is the lowest vertical transition that the carriers don't block, whether or not it's allowed, with no excitons or band tails. The band that holds no carriers is taken to shift as its edge does. The array folds host states near the valence edge onto each other, and the dopant's self-consistent potential mixes them. The scattering potential is the root-mean-square matrix element between those that first become nearly level, about 0.19 eV from the edge and 0.68 Å⁻¹ apart, times the cell's volume. Where a second band is nearly level at the same wavevector, the mean includes the element with it too, which may be zero by symmetry. In the Born approximation the rate of scattering between them goes as its square. It isn't a mobility, and says nothing of scattering between other states. It's left out where the dopant mixes them strongly with further levels.", "known_error": "The masses missed our check against measured plasma energies: for 10 pairs of host and dopant, HSE06's median error was 32%, and the meta-GGAs' 19 to 34%. In HSE06, Mo in In₂O₃ got no mass, and counts as a miss. P in Ge was within 1%, Sn in In₂O₃ about 10% too light, C in GaAs 45% too heavy, and Nb in SrTiO₃ 65% too light. Two labs' masses for Al in ZnO themselves differ by a factor of 1.8. The rise of the absorption edge, or of the Fermi level over the valence edge, missed our check: for 10 donors in oxides and GaN, HSE06's was always above the measured one, by a median of 0.24 eV, or 82%, and the meta-GGAs' by 0.23 to 0.29 eV. It had the right order in 39 of the 41 pairs of one lab's samples that differ by over 0.05 eV. The gap's narrowing by carriers missed our check: for Si in β-Ga₂O₃ and Zn in GaAs, HSE06 gave only about 12% of that inferred from measurements, and the meta-GGAs about 5%. In our tests on F in ZnO and Al in Si, a cutoff of 620 eV with finer grids moved the meta-GGAs' change of gap, Fermi level and mass by at most 1%. For Al in 54 atoms of Si, a finer k-mesh moved HSE06's by 3%, 1% and under 1%. The array's shape matters. For 147 dopants in two shapes of cell, scaled to one concentration, r²SCAN's change of gap differed by a median of 0.012 eV (28% of it), and for one in ten by over 0.04 eV, or more than its own size. Between two shapes of cell, for 120 donors and acceptors in r²SCAN, the dopant's effect on the Fermi level differed by a median of 0.006 eV (2% of its depth), and for one in ten by over 0.04 eV (9%). Its effect on the mass differed by under 4% of the mass for nine in ten. ", "HSE06, a screened hybrid": {"k_mesh": "2×2×2, shifted off Γ", "spin": "It was run without spin.", "outcome": "Each dopant gives 1 free hole to the host's valence band, or 9.0×10²⁰ cm⁻³.", "undoped_gap_eV": 1.541, "gap_change_eV": 0.113, "conduction_edge": {"shift_eV": 0.174, "weight_kept_percent": 96, "on_the_dopant_percent": 0.7}, "valence_edge": {"shift_eV": 0.061, "weight_kept_percent": 98, "on_the_dopant_percent": 0.4}, "free_holes": {"with_the_dopant": {"fermi_level_below_the_valence_edge_eV": 0.198, "fermi_level_below_the_conduction_edge_eV": 1.853, "absorption_edge's_rise_eV": 0.482, "optical_mass_in_electron_masses": 0.633, "unscreened_plasma_energy_eV": 1.4}, "undoped_in_a_uniform_background": {"gap_change_eV": 0.003, "fermi_level_below_the_valence_edge_eV": 0.209, "absorption_edge's_rise_eV": 0.382, "optical_mass_in_electron_masses": 0.61, "unscreened_plasma_energy_eV": 1.43}, "undoped_with_rigid_bands": {"fermi_level_below_the_valence_edge_eV": 0.206, "absorption_edge's_rise_eV": 0.376, "optical_mass_in_electron_masses": 0.609, "unscreened_plasma_energy_eV": 1.43, "states_at_the_fermi_level_per_eV_cm3": 6.9e+21}}, "band_at_the_fermi_surface": {"slope_over_the_undoped_band's": 0.96, "at_each_pair_of_k_points": [0.96, 0.96, 0.96, 0.96], "with_only_the_seven_nearest_put_down_to_the_array": 0.96, "with_the_array's_own_slowing": 0.95, "weight_kept_percent": 97, "on_the_dopant_percent": 0.5, "mostly_in_its_shell": "p", "on_the_replaced_atom_when_undoped_percent": 1.0}, "scattering_potential_for_holes_eV_ang3": 22.0}, "r²SCAN, a meta-GGA": {"k_mesh": "6×6×6, shifted off Γ", "spin": "It was run without spin.", "outcome": "Each dopant gives 1 free hole to the host's valence band, or 9.0×10²⁰ cm⁻³.", "undoped_gap_eV": 1.208, "gap_change_eV": 0.142, "conduction_edge": {"shift_eV": 0.181, "weight_kept_percent": 96, "on_the_dopant_percent": 0.7}, "valence_edge": {"shift_eV": 0.039, "weight_kept_percent": 98, "on_the_dopant_percent": 0.4}, "free_holes": {"with_the_dopant": {"fermi_level_below_the_valence_edge_eV": 0.185, "fermi_level_below_the_conduction_edge_eV": 1.535, "absorption_edge's_rise_eV": 0.493, "optical_mass_in_electron_masses": 0.664, "unscreened_plasma_energy_eV": 1.37}, "undoped_in_a_uniform_background": {"gap_change_eV": 0.028, "fermi_level_below_the_valence_edge_eV": 0.196, "absorption_edge's_rise_eV": 0.39, "optical_mass_in_electron_masses": 0.636, "unscreened_plasma_energy_eV": 1.4}, "undoped_with_rigid_bands": {"fermi_level_below_the_valence_edge_eV": 0.198, "absorption_edge's_rise_eV": 0.364, "optical_mass_in_electron_masses": 0.63, "unscreened_plasma_energy_eV": 1.41, "states_at_the_fermi_level_per_eV_cm3": 7.1e+21}, "rigid_bands'_change_with_spin_orbit_coupling": {"fermi_level's_depth_eV": 0.146, "optical_mass_percent": 16}}, "band_at_the_fermi_surface": {"slope_over_the_undoped_band's": 0.95, "at_each_pair_of_k_points": [0.94, 0.95, 0.95, 0.95], "with_only_the_seven_nearest_put_down_to_the_array": 0.95, "with_the_array's_own_slowing": 0.94, "weight_kept_percent": 96, "on_the_dopant_percent": 0.5, "mostly_in_its_shell": "p", "on_the_replaced_atom_when_undoped_percent": 1.0}, "scattering_potential_for_holes_eV_ang3": 23.0}, "TASK, a meta-GGA made for band gaps": {"k_mesh": "6×6×6, shifted off Γ", "spin": "It was run without spin.", "outcome": "Each dopant gives 1 free hole to the host's valence band, or 9.0×10²⁰ cm⁻³.", "undoped_gap_eV": 1.981, "gap_change_eV": 0.152, "conduction_edge": {"shift_eV": 0.193, "weight_kept_percent": 95, "on_the_dopant_percent": 0.4}, "valence_edge": {"shift_eV": 0.041, "weight_kept_percent": 98, "on_the_dopant_percent": 0.3}, "free_holes": {"with_the_dopant": {"fermi_level_below_the_valence_edge_eV": 0.186, "fermi_level_below_the_conduction_edge_eV": 2.319, "absorption_edge's_rise_eV": 0.491, "optical_mass_in_electron_masses": 0.672, "unscreened_plasma_energy_eV": 1.36}, "undoped_in_a_uniform_background": {"gap_change_eV": 0.033, "fermi_level_below_the_valence_edge_eV": 0.198, "absorption_edge's_rise_eV": 0.384, "optical_mass_in_electron_masses": 0.64, "unscreened_plasma_energy_eV": 1.4}, "undoped_with_rigid_bands": {"fermi_level_below_the_valence_edge_eV": 0.199, "absorption_edge's_rise_eV": 0.353, "optical_mass_in_electron_masses": 0.634, "unscreened_plasma_energy_eV": 1.4, "states_at_the_fermi_level_per_eV_cm3": 7.1e+21}}, "band_at_the_fermi_surface": {"slope_over_the_undoped_band's": 0.94, "at_each_pair_of_k_points": [0.94, 0.95, 0.94, 0.94], "with_only_the_seven_nearest_put_down_to_the_array": 0.94, "with_the_array's_own_slowing": 0.93, "weight_kept_percent": 96, "on_the_dopant_percent": 0.4, "on_the_replaced_atom_when_undoped_percent": 1.1}, "scattering_potential_for_holes_eV_ang3": 23.0}, "LAK, a meta-GGA made for gaps and bonding": {"k_mesh": "6×6×6, shifted off Γ", "spin": "It was run without spin.", "outcome": "Each dopant gives 1 free hole to the host's valence band, or 9.0×10²⁰ cm⁻³.", "undoped_gap_eV": 1.411, "gap_change_eV": 0.127, "conduction_edge": {"shift_eV": 0.171, "weight_kept_percent": 96, "on_the_dopant_percent": 0.6}, "valence_edge": {"shift_eV": 0.044, "weight_kept_percent": 98, "on_the_dopant_percent": 0.4}, "free_holes": {"with_the_dopant": {"fermi_level_below_the_valence_edge_eV": 0.185, "fermi_level_below_the_conduction_edge_eV": 1.723, "absorption_edge's_rise_eV": 0.476, "optical_mass_in_electron_masses": 0.669, "unscreened_plasma_energy_eV": 1.36}, "undoped_in_a_uniform_background": {"gap_change_eV": 0.014, "fermi_level_below_the_valence_edge_eV": 0.195, "absorption_edge's_rise_eV": 0.373, "optical_mass_in_electron_masses": 0.642, "unscreened_plasma_energy_eV": 1.39}, "undoped_with_rigid_bands": {"fermi_level_below_the_valence_edge_eV": 0.197, "absorption_edge's_rise_eV": 0.36, "optical_mass_in_electron_masses": 0.636, "unscreened_plasma_energy_eV": 1.4, "states_at_the_fermi_level_per_eV_cm3": 7.2e+21}}, "band_at_the_fermi_surface": {"slope_over_the_undoped_band's": 0.95, "at_each_pair_of_k_points": [0.94, 0.95, 0.95, 0.95], "with_only_the_seven_nearest_put_down_to_the_array": 0.95, "with_the_array's_own_slowing": 0.94, "weight_kept_percent": 97, "on_the_dopant_percent": 0.5, "mostly_in_its_shell": "p", "on_the_replaced_atom_when_undoped_percent": 1.1}, "scattering_potential_for_holes_eV_ang3": 20.0}, "agreement": "The methods agree on the number of free carriers. At the undoped lattice the gap widens in HSE06, r²SCAN, TASK and LAK. Against the rigid bands', the optical mass changes by no more than 8% in HSE06, r²SCAN, TASK and LAK."}, "repeat_in_a_second_code": {"method": "This case was drawn to be run in PBEsol in both VASP and Quantum ESPRESSO 7.5 (PseudoDojo's norm-conserving potentials, at 90 Ry), on the same structure and k-points. That tests the programs and potentials, and not the functional or our unfolding, since both take VASP's weights. Nor are these strains predictions, as the atoms aren't at rest in PBEsol.", "gap_change_eV": {"VASP": 0.16, "Quantum ESPRESSO": 0.16, "difference_percent": 0}, "valence_band's_slope_over_the_undoped_one's": {"VASP": 0.949, "Quantum ESPRESSO": 0.949, "difference_percent": 0}, "scattering_potential_for_holes_eV_ang3": {"VASP": 21, "Quantum ESPRESSO": 22, "difference_percent": 5}, "linear_strain_over_the_dopants'_density_ang3": {"VASP": -3.62, "Quantum ESPRESSO": -3.49, "difference_percent": 4}}, "run_times": ["PBEsol bands of the doped cell in Quantum ESPRESSO (32 atoms): 879 s on 32 vCPUs (Intel Xeon).", "PBEsol bands of the undoped cell in Quantum ESPRESSO (32 atoms): 1,066 s on 32 vCPUs (AMD EPYC)."]}